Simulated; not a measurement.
{"formula": "TbAgTe2", "space_group": "P-42_1m", "property": "lattice thermal conductivity", "of": {"temperature_K": 300}, "method": {"name": "the phonons' Boltzmann equation with three-phonon, four-phonon and isotope scattering, and wave-like tunnelling between branches, on forces from r²SCAN+rVV10", "program": "Our DFT code, phono3py 4.13 and FourPhonon 1.3, with our own scripts for the force constants", "known_error": "In our test of r²SCAN near 300 K on 7 crystals with such strongly damped phonons, it was typically a factor of 1.4 from the measured value, and mostly too low."}, "notes": ["The crystal is taken as perfectly ordered, and any mixing of its elements on one kind of site, as in a solid solution, would usually lower the conductivity, and greatly if their masses differ widely.", "The conductivity is a mean over directions, for the perfect lattice as it is at 0 K, whether or not that survives to this temperature.", "The force constants were fitted to the forces in 140 randomly displaced supercells, with Born charges found by perturbation theory in our DFT code with r²SCAN.", "The strongest bonds set the cubic forces' share, which says little of a loosely held atom.", "The carriers' medians are weighted by the heat that each mode carries, and that of the free path needn't be the product of the other two. These medians follow whichever modes still carry the heat, so more scattering can raise them.", "Branches are counted from the lowest at each wavevector.", "The phonons' mesh has 1,215 wavevectors, and a listed mode's share of the heat is that of all its equivalent wavevectors together. The modes nearest Γ also stand for the longer waves that the mesh misses, so their shares, and those of the lowest frequencies, depend on the mesh.", "Tunnelling between branches is in the conductivity, and is left out of the shares of the heat and of the medians.", "The 4f levels of Tb, which scatter phonons and hold heat in a real crystal, are left out.", "Wavevectors q are in the reciprocal axes of the conventional cell.", "Our tests of these vibrations against measurement had no crystal with a partly filled 4f shell in the core.", "The values leave out spin–orbit coupling.", "The remaining notes are on the crystal's structure and ground state.", "Tb is calculated as trivalent, with its 4f electrons held in the core, so their moment and levels are left out. Its PAW file is pslibrary's, regenerated with an added f projector that was set by agreement with VASP.", "r²SCAN+rVV10 puts Cu's and Ag's filled d levels too high, so such a compound's gap is typically 0.6 to 1.1 eV too narrow, and can close.", "The ground state's values with spin–orbit coupling are our DFT code's without it, plus the changes that VASP finds in r²SCAN, since our DFT code can't add it with our PAW files that hold 4f electrons in the core."], "caution": "Some of these results are doubtful; see the notes after them.", "values": {"conductivity_W_per_m_K": 1.2, "conductivity_by_axis_W_per_m_K": {"a": 1.1, "b": 1.1, "c": 1.2}, "isotopically_pure_conductivity_W_per_m_K": 1.2, "conductivity_in_100_nm_grains_W_per_m_K": 0.82, "conductivity_by_axis_within_one_100_nm_grain_W_per_m_K": {"a": 0.89, "b": 0.89, "c": 0.68}, "frequency_below_which_heat_is_carried_in_100_nm_grains_cm-1": {"50%": 32, "90%": 96}, "percent_of_heat_by_the_lowest_three_branches_in_100_nm_grains": 60, "lattice_thermal_diffusivity_mm2_per_s": 0.84, "isochoric_heat_capacity_MJ_per_m3_K": 1.39, "heat_carriers": {"median_free_path_nm": 29, "median_speed_km_per_s": 1.5, "median_lifetime_ps": 16, "percent_of_heat_capacity_that_carries_half_the_heat": 0.53}, "frequency_below_which_heat_is_carried_cm-1": {"50%": 23, "90%": 83}, "percent_of_heat_by_frequency_cm-1": {"0 to 20": 41, "20 to 40": 33, "40 to 60": 11, "60 to 80": 5, "80 to 100": 4, "100 to 120": 1, "120 to 140": 2, "over 140": 4}, "percent_of_heat_by_branch": {"1": 29, "2": 20, "3": 24, "4": 2, "5": 4, "6": 4, "7 to 24": 17}, "modes_that_carry_the_most_heat": [{"branch": 3, "at": "q = (0, 0, 1/15)", "equivalent_wavevectors": 2, "frequency_cm-1": 14, "speed_km_per_s": 2.9, "lifetime_ps": 180, "percent_of_heat": 7.4}, {"branch": 3, "at": "q = (1/9, 0, 1/15)", "equivalent_wavevectors": 8, "frequency_cm-1": 23, "speed_km_per_s": 2.9, "lifetime_ps": 31, "percent_of_heat": 4.7}, {"branch": 3, "at": "q = (1/9, 0, 0)", "equivalent_wavevectors": 4, "frequency_cm-1": 16, "speed_km_per_s": 2.9, "lifetime_ps": 52, "percent_of_heat": 4.7}, {"branch": 1, "at": "q = (1/9, 0, 0)", "equivalent_wavevectors": 4, "frequency_cm-1": 10, "speed_km_per_s": 1.8, "lifetime_ps": 110, "percent_of_heat": 4.2}, {"branch": 1, "at": "q = (1/9, 0, 1/15)", "equivalent_wavevectors": 8, "frequency_cm-1": 9, "speed_km_per_s": 1.4, "lifetime_ps": 99, "percent_of_heat": 3.3}, {"branch": 1, "at": "q = (0, 0, 1/15)", "equivalent_wavevectors": 2, "frequency_cm-1": 9, "speed_km_per_s": 1.9, "lifetime_ps": 150, "percent_of_heat": 2.6}, {"branch": 2, "at": "q = (0, 0, 1/15)", "equivalent_wavevectors": 2, "frequency_cm-1": 9, "speed_km_per_s": 1.9, "lifetime_ps": 150, "percent_of_heat": 2.6}, {"branch": 2, "at": "q = (1/9, 0, 1/15)", "equivalent_wavevectors": 8, "frequency_cm-1": 15, "speed_km_per_s": 1.9, "lifetime_ps": 29, "percent_of_heat": 1.9}], "heat_capacity_weighted_anharmonic_linewidth_percent_of_frequency": 5.1, "cubic_forces_at_classical_thermal_displacements_percent_of_harmonic": 23, "four_phonon_percent_of_heat_carrying_phonons_scattering": 12, "tunnelling_percent_of_conductivity": 13}, "structure": {"cell": {"a": 7.106, "c": 4.643}, "sites": [["Ag", "2a", 0, 0, 0], ["Tb", "2c", 0, 0.5, 0.1949], ["Te", "4e", 0.2031, 0.7031, 0.7099]], "relaxed_in": "r²SCAN+rVV10", "starting_structure": "a calculated one from the Materials Project"}, "ground_state": {"method": "r²SCAN+rVV10", "program": "our DFT code", "energy_above_hull_meV_per_atom": 0, "magnetic_order_without_4f_moments": "none"}, "notes_on_the_results": {"notes": ["The conductivity would be 13% higher without four-phonon scattering, and unchanged in the relaxation-time approximation.", "Our own correction for the longest sound waves, which phono3py's mesh samples poorly, gives 13% of the conductivity.", "The grains' walls are taken to scatter every phonon. The conductivity in grains includes 0.15 W/(m K) of tunnelling, which was calculated again with the walls' scattering added to the modes' widths. The values by axis within one grain include tunnelling.", "Tunnelling isn't calculated again for the mean values without four-phonon scattering and with one isotope of each element, but is held at 0.15 W/(m K).", "By the fitted force constants, the lowest optical mode at Γ is 39 cm⁻¹, moving the atoms mostly perpendicular to c, with 42% of its kinetic energy on Ag, 30% on Tb and 29% on Te; and the lowest mode of the waves that double the cell, at A, is 27 cm⁻¹, with 48% of its kinetic energy on Te, 32% on Tb and 20% on Ag. Under 40 cm⁻¹ the fit can be off by tens of cm⁻¹, and can hide a weak instability. A mode can be low because its atoms are heavy, so these shares needn't show which atom is held most loosely.", "At 300 K its phonons are strongly damped. Heat then also shifts their frequencies, which is left out, and can change the value by a third or more.", "A separate calculation of its harmonic spectrum, by frozen waves, found no imaginary mode at its own wavevectors."]}, "run_times": {"this_property": ["Drawing of randomly displaced supercells: 1 s on 4 vCPUs (AMD EPYC).", "Our DFT code, r²SCAN+rVV10 single point, 126 runs: from 10 s (40 atoms, 4 k-points) to 35 s (40 atoms, 8 k-points) on 16 vCPUs (AMD EPYC), summing to 38 min.", "Our DFT code, r²SCAN+rVV10 single point, 18 runs (24 atoms): from 20 s to 38 s (both of those: 2×2×2 k-mesh) on 4 vCPUs (AMD EPYC), summing to 8.1 min.", "Our DFT code, r²SCAN DFPT permittivity and Born charges with their ground state (8 atoms, 90 k-points, 1,400-point k-mesh for the field's response in a reduced basis): 2.2 min on 16 vCPUs (AMD EPYC).", "phono3py and FourPhonon, phonon Boltzmann transport with three-phonon scattering and randomly sampled four-phonon processes, after a fit of force constants to given forces (8 atoms, 1,215 three-phonon q-points): 2.1 min on 16 vCPUs (AMD EPYC).", "Together these used 12 vCPU-hours."]}}